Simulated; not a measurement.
{"material": "amorphous Sn₆₅Si₂₅In₁₀ oxide", "nominal_atomic_percent": {"In": 3.39, "O": 66.1, "Si": 8.47, "Sn": 22.03}, "how_its_cells_were_made": "The learned potential PET-MAD-S 1.6 cooled 6 melts of about 100 atoms (starting temperature 3400 to 4000 K) at 75 to 87 K/ps, with its pressure corrected to DFT's, to 45% of their starting temperature, and then to 300 K in a few ps. VASP, in r²SCAN+rVV10 without spin, then relaxed each glass's atoms and volume at 0 K. Springs kept the hot anions from pairing. So fast a quench leaves more disorder than a real glass has, and the composition may really crystallise or unmix.", "cells": 6, "density": {"method": "The volume that VASP's r²SCAN+rVV10 gave after the learned potential's quench.", "known_error": "It was 4% from the measured density (root mean square) in 45 oxide glasses and dense films.", "g_per_cm3": 5.57}, "thermal_conductivity": {"method": "Calculated by the harmonic theory of Allen and Feldman, in r²SCAN+rVV10 without spin, by our plane-wave PAW DFT code. That relaxed each cell's atoms again at its volume, to 0.003 eV/Å, and found its force constants by perturbation theory, at 500 eV and Γ. They were interpolated to 4×4×4 wavevectors, with the long-ranged forces of the Born charges. A mode's diffusivity sums its couplings to the others by the heat flux, and we gave that sum's delta function a Gaussian's standard deviation of 1.1 to 1.3 meV, which is four spacings of the lower half of the modes. The modes have Bose–Einstein statistics, and the structure is frozen at every temperature. Anharmonicity, the long free paths of sound waves, any electrons' heat and a film's interfaces are left out.", "known_error": "It usually reads low, and it failed its check on films. For about 55 bulk oxide glasses at room temperature, it gave a median 0.8 of the measured value, and 0.65 to 1.1 for eight in ten. About a quarter of those were measured as diffusivities, which we multiplied by our own heat capacities. For 19 oxide and nitride films the median was 0.8 too, but that range was 0.5 to 1.6, and it predicted the changes between one laboratory's films no better than assuming none. In–Zn and In–Ga–Zn oxides read 0.45 to 0.75, and no oxide of Hf or Zr could be checked. Other temperatures are nearly unchecked, and the cold values can be much lower still, as Si₃N₄'s was at 100 K.", "numerical_tests": "In tests on three to fourteen oxide cells each, other k-points, a higher cutoff or HSE06 moved the value at 300 K by under 2%. Twice the atoms moved Al₂O₃'s by 2%, and SiO₂'s by −1 ± 8%. VASP's force constants, with our own sum, agreed within 3% in two cells.", "at_300_k_w_per_m_k": 0.692, "its_standard_error_over_the_cells": 0.02, "by_cell_at_300_k_w_per_m_k": {"1": 0.725, "2": 0.746, "3": 0.679, "4": 0.643, "5": 0.658, "6": 0.702}, "thermal_diffusivity_at_300_k_mm2_per_s": 0.3, "by_temperature_w_per_m_k": {"100 K": 0.387, "150 K": 0.511, "200 K": 0.594, "250 K": 0.651, "300 K": 0.692, "400 K": 0.743, "500 K": 0.772, "600 K": 0.789}}, "minimum_thermal_conductivity": {"method": "Cahill and Pohl's formula, for comparison, with the speeds of sound from Voigt's averages of VASP's r²SCAN+rVV10 elastic constants. For those a learned potential proposed how the ions follow a strain.", "known_error": "For about 75 oxides and nitrides, the value at 300 K was a median 1.0 times the measured one, and 0.7 to 1.6 for eight in ten. Such cells' Young's moduli average about a fifth under the measured ones, so the speeds are probably a tenth low.", "longitudinal_and_transverse_speeds_km_per_s": [5.16, 2.73], "at_300_k_w_per_m_k": 0.96, "at_high_temperature_w_per_m_k": 1.1}, "thermodynamics": {"method": "Our harmonic sums over the same r²SCAN+rVV10 modes of our DFT code, at constant volume.", "known_error": "They weren't checked against measurements. They leave out anharmonicity, expansion, the glass transition and the configurational entropy.", "heat_capacity_j_per_g_k": {"100 K": 0.17, "150 K": 0.254, "200 K": 0.322, "250 K": 0.374, "300 K": 0.414, "400 K": 0.469, "500 K": 0.502, "600 K": 0.523}, "vibrational_entropy_at_300_k_j_per_k_and_mole_of_atoms": 18.5, "zero_point_energy_mev_per_atom": 77.0}, "vibrations": {"method": "Our sums over the same harmonic r²SCAN+rVV10 modes and Allen–Feldman diffusivities of our DFT code, with the cells pooled. A participation ratio is 1 where all atoms share a mode's energy equally.", "known_error": "They weren't checked against measurements. In four cells of various glasses, VASP's wavenumbers agreed within about 5 cm⁻¹ (root mean square). So small a cell describes the lowest band poorly, and overstates a localised mode's participation ratio.", "columns": ["per cent of the modes", "their mean diffusivity in mm²/s", "per cent of the conductivity at 300 K", "their mean participation ratio at Γ", "per cent of the infrared intensity at Γ, by the Born charges of every cell"], "by_wavenumber_per_cm": {"0 to 100": [8.2, 0.595, 22.6, 0.24, 0.9], "100 to 200": [17.9, 0.399, 32.1, 0.34, 5.2], "200 to 300": [16.0, 0.293, 19.6, 0.38, 10.4], "300 to 400": [11.9, 0.188, 8.4, 0.3, 10.4], "400 to 500": [11.7, 0.192, 7.2, 0.27, 15.3], "500 to 600": [10.9, 0.196, 5.8, 0.25, 15.2], "600 to 700": [7.9, 0.152, 2.7, 0.16, 8.7], "700 to 800": [4.6, 0.084, 0.7, 0.08, 6.5], "800 to 900": [3.9, 0.073, 0.4, 0.07, 7.8], "900 to 1000": [3.7, 0.077, 0.3, 0.07, 9.5], "1000 to 1100": [2.7, 0.098, 0.2, 0.06, 8.2], "1100 to 1200": [0.5, 0.043, 0.0, 0.02, 2.0]}}, "dielectric_response": {"method": "Perturbation theory in r²SCAN+rVV10 by our DFT code, on a shifted 2×2×2 mesh, with the ions' part from the harmonic modes at Γ. One soft mode can dominate that part in a cell, so these are medians over every cell.", "known_error": "These weren't themselves checked against measurements. In 356 oxide cells both constants were a median 2% above those of a method in VASP, whose static constant erred by about 25% against measured oxides. That one was 1.6 to 1.8 times too high for five of nine films with much La or Zr, and only 0.4 to 0.6 of the four highest measured constants, those of Nb₂O₅, SrTa₂O₆, LaLuO₃ and a bismuth borate.", "electronic_dielectric_constant": 3.76, "static_dielectric_constant": 11.4, "mean_born_charges_e": {"In": 3.35, "O": -1.96, "Si": 3.4, "Sn": 4.05}}, "run_times": ["r²SCAN+rVV10 relaxation, perturbation theory with a field and Allen–Feldman sums in our DFT code, 6 runs (98 to 103 atoms): 414 to 728 s each on 16 vCPUs (AMD EPYC)."]}